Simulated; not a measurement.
{"formula": "In2O3", "space_group": "Ia-3", "property": "a dopant's or impurity's charge states, levels and formation energy", "of": {"defect": "interstitial H"}, "series": ["Guests between the atoms in In2O3 (Ia-3)", "H between the atoms in different crystals"], "results": {"r²SCAN": {"method": {"name": "r²SCAN supercell at one k-point, searched from several starting structures in PBEsol, corrected for its size, and set against HSE06's band edges, with the energies of the states that are stable or nearly so from a larger supercell of 160 atoms", "program": "VASP 6.6.1 for the supercells and the alignment of the band edges, and our DFT code for the host's permittivities, gap in HSE06 and competing phases, with our own scripts for the search, the relaxations and the size correction", "known_error": "As it's run here, 10 levels of interstitial hydrogen were 0.07 eV from measured ones on average, or 25% of their mean depth, and mostly too deep. The tests of the method as it's run here weren't blind: the calculation, and our rules for which values count, were refined after results on those cases had been seen, though nothing was fitted to them. With earlier builds and no larger supercell, a blind test passed our mark on hydrogen in eight semiconductors, whose depths were 0.07 eV from measured ones on average (17% of the mean depth). Formation energies were checked only for 8 interstitial 3d metals in Si, and were 0.43 eV (16%) from measured ones on average, and mostly too low.", "formation_energies": "They are VASP's, all lowered by 0.05 eV, which is our DFT code's difference from it on single points at a charge of +1, each with its own elements. That is because VASP's PAW files here are lighter."}, "values": {"host_band_gap_in_HSE06_eV": 2.6, "stable_charges": [1, 0], "transition_levels": [{"charges": "+1/0", "rests_on": "a hydrogen-like model with r²SCAN's band mass", "above_valence_band_eV": 2.58, "below_conduction_band_eV": 0.03, "kind": "shallow donor"}], "formation_energy_with_fermi_level_at_valence_band_top_eV": {"+1": -1.87, "0": 0.71}, "formation_energy_with_fermi_level_in_mid_gap_eV": -0.57, "growth_for_these_energies": {"favours_the_defect": "most", "chemical_potentials_from_elements_at_0_K_eV": {"H": -0.71}, "in_equilibrium_with": ["H₂ gas at 1000 K and 1 bar"]}}, "bader_charges": {"method": "Bader's partition of r²SCAN's density in our DFT code, on VASP's structures and spins, in units of e. They are usually much smaller than formal charges.", "by_the_cell's_charge": {"+1": {"guest": 0.6, "nearest_neighbours": [{"element": "O", "count": 1, "mean_charge": -1.31, "in_the_perfect_crystal": -1.3}]}}}, "second_code": {"method": "Our DFT code repeated the stable states in r²SCAN as single points on VASP's structures and spins, with its own PAW files and its own energies of the elements. It then searched each for a lower electronic state, with the spin free and the atoms held. The structures, the band edges, any change in a larger supercell and any hydrogen-like estimate are taken from the first calculation, so those aren't checked.", "formation_energy_from_the_elements_in_mid_gap": {"VASP_eV": -1.23, "dft_eV": -1.28, "difference_as_percent": -3.7}, "search_by_charge": {"+1": "It found no state more than 0.05 eV lower."}}}, "HSE06": {"method": {"name": "HSE06 supercell at one k-point, with the atoms relaxed from where r²SCAN left them after a search in PBEsol, and corrected for its size, with r²SCAN's changes of energy in a larger supercell of 160 atoms", "program": "Our DFT code, after the semilocal runs in VASP 6.6.1, with our own scripts for the search, the relaxations and the size correction", "known_error": "As it's run here, 10 levels of interstitial hydrogen were 0.06 eV from measured ones on average, or 23% of their mean depth. The tests of the method as it's run here weren't blind: the calculation, and our rules for which values count, were refined after results on those cases had been seen, though nothing was fitted to them. With an earlier build of VASP, no larger supercell and the atoms held, a blind test passed our mark on hydrogen in eight semiconductors, whose depths were 0.09 eV from measured ones on average (20% of the mean depth)."}, "values": {"host_band_gap_eV": 2.61, "stable_charges": [1, 0], "transition_levels": [{"charges": "+1/0", "rests_on": "a hydrogen-like model with r²SCAN's band mass", "above_valence_band_eV": 2.58, "below_conduction_band_eV": 0.03, "kind": "shallow donor"}]}}, "DD-RSH-CAM": {"method": {"name": "DD-RSH-CAM supercell at one k-point, with the atoms relaxed from where r²SCAN left them after a search in PBEsol, and corrected for its size, with r²SCAN's changes of energy in a larger supercell of 160 atoms", "program": "Our DFT code, after the semilocal runs in VASP 6.6.1, with our own scripts for the search, the relaxations and the size correction", "known_error": "As it's run here, 10 levels of interstitial hydrogen were 0.18 eV from measured ones on average, or 67% of their mean depth, and mostly too deep. We count that as a miss. The tests of the method as it's run here weren't blind: the calculation, and our rules for which values count, were refined after results on those cases had been seen, though nothing was fitted to them. With an earlier build of VASP, no larger supercell and the atoms held, a blind test passed our mark on hydrogen in eight semiconductors, whose depths were 0.13 eV from measured ones on average (29% of the mean depth)."}, "values": {"host_band_gap_eV": 3.68, "stable_charges": [1, 0], "transition_levels": [{"charges": "+1/0", "rests_on": "a hydrogen-like model with r²SCAN's band mass", "above_valence_band_eV": 3.65, "below_conduction_band_eV": 0.03, "kind": "shallow donor"}]}}}, "agreement": "The functionals r²SCAN, HSE06 and DD-RSH-CAM agree that this defect can turn positive (a donor level), and that it is stable at a charge of +1 and 0. A level counts here however deep it is, and needn't dope the crystal. The one level that can be compared is (+1/0): r²SCAN, HSE06 and DD-RSH-CAM make it shallow by the same hydrogen-like model, and differ by under 1% of the gap. These results aren't independent: the hybrids start from r²SCAN's structures and spins, or from each other's, and try no other charge, and r²SCAN takes HSE06's band edges.", "formation_energy_from_the_elements_in_mid_gap": {"about": "The guest comes from its element at 0 K, and any atom that it replaces returns to its own, so no compound limits their chemical potentials. The Fermi level is in the middle of HSE06's gap, and each method has its own lowest charge there. The elements have r²SCAN's structures and magnetic orders in each method, but for weak moments and moves worth under 0.05 eV, and any change that r²SCAN found in a larger supercell is added in each. Unless it's noted otherwise, the r²SCAN and rev-vdW-DF2 values are VASP's, shifted by our DFT code's difference from it on single points in r²SCAN. The HSE06 value comes from the same code and supercells as its levels, with no dispersion forces. The rev-vdW-DF2 value comes from single points in VASP on r²SCAN's structures and spins, at each charge within 0.5 eV of the lowest in r²SCAN. HSE06's and rev-vdW-DF2's formation energies haven't been checked against measurements.", "r²SCAN": {"program": "VASP, shifted towards our DFT code", "charge": 1, "energy_eV": -1.28}, "HSE06": {"program": "our DFT code", "charge": 1, "energy_eV": -1.36, "by_charge_with_fermi_level_at_valence_band_top_eV": {"+1": -2.66}}, "rev-vdW-DF2": {"program": "VASP, shifted towards our DFT code", "charge": 1, "energy_eV": -1.2}, "agreement": {"on_the_sign": "they agree", "spread_eV": 0.16, "spread_as_percent_of_the_mean_size": 13}}, "explaining_quantities": {"about": "These are for the first supercell, and the charges that came out stable, except those whose energy is only an estimate. Each functional relaxes from the last one's structure, and stops once it's predicted to gain under 8 meV more (16 in r²SCAN, after its first step), so distances may be a few hundredths of an Å off its own minimum, or still the last one's. One k-point can split bonds that should be equal, by as much as 6% for a soft centre in a narrow gap, and so a splitting of that size doesn't show a real distortion. A guest's move off its site may be false too. Orbitals are Kohn–Sham ones at the supercell's one k-point, which misses the band edges, and count from that functional's own valence-band top with no correction for the cell's charge, so they aren't transition levels. The nearest atoms needn't all be bonded.", "host_band_edges_on_r²SCAN's_structure_with_the_mean_potentials_aligned": {"r²SCAN": {"valence_band_top_eV": 0.0, "conduction_band_bottom_eV": 1.66}, "HSE06": {"valence_band_top_eV": -0.75, "conduction_band_bottom_eV": 1.85}}, "host_static_permittivity_in_r²SCAN_principal_values": [10.5, 10.5, 10.5], "r²SCAN": {"moments_and_shares": "within VASP's atomic spheres", "by_charge": {"+1": {"nearest_atoms_Å": {"O": [1.0, 1.71, 2.59], "In": [2.24]}, "largest_move_of_a_host_atom_Å": 0.33, "the_cell's_moment_μB": 0, "highest_filled_orbital": {"eV": -0.07, "percent_on_the_guest": 0}, "lowest_empty_orbital": {"eV": 2.51, "percent_on_the_guest": 0}}}}, "HSE06": {"moments_and_shares": "Hirshfeld's and Voronoi's, in our DFT code", "by_charge": {"+1": {"nearest_atoms_Å": {"O": [0.99, 1.73], "In": [2.23, 2.58]}, "largest_move_of_a_host_atom_Å": 0.35, "the_cell's_moment_μB": 0, "highest_filled_orbital": {"eV": -0.07, "percent_on_the_guest": 0}, "lowest_empty_orbital": {"eV": 3.46, "percent_on_the_guest": 1}}}}, "DD-RSH-CAM": {"moments_and_shares": "Hirshfeld's and Voronoi's, in our DFT code", "by_charge": {"+1": {"nearest_atoms_Å": {"O": [0.98, 1.74], "In": [2.22, 2.58]}, "largest_move_of_a_host_atom_Å": 0.35, "the_cell's_moment_μB": 0, "highest_filled_orbital": {"eV": -0.07, "percent_on_the_guest": 0}, "lowest_empty_orbital": {"eV": 4.57, "percent_on_the_guest": 1}}}}}, "structure": {"host": {"relaxed_in": "r²SCAN", "relaxed_by": "our DFT code", "cell": {"a": 10.157}, "sites": [["In", "8a", 0, 0, 0], ["In", "24d", 0.2839, 0, 0.25], ["O", "48e", 0.0954, 0.1401, 0.6322]], "starting_structure": "a measured one from the Crystallography Open Database"}, "defect_in_r²SCAN": {"supercell_vectors_Å": [[0.0, 0.0, -10.157], [0.0, 10.157, 0.0], [10.157, 0.0, 0.0]], "the_16_nearest_atoms_from_the_guest_by_charge_Å": {"+1": [["O", 0.63, -0.7, 0.35], ["O", -1.08, 1.23, 0.5], ["In", -0.2, 0.23, 2.22], ["O", 1.24, 1.39, -1.8], ["In", -0.17, -2.42, -0.9], ["O", -1.58, -1.02, -1.8], ["In", 2.45, -0.12, -0.92], ["In", -0.18, 2.76, -0.84], ["O", 1.19, -1.38, -2.25], ["In", -2.74, 0.51, -0.85], ["In", -0.18, 0.19, -3.04], ["O", -1.52, 1.75, -2.24], ["O", -1.51, -1.39, 2.84], ["O", 1.17, 1.77, 2.85], ["O", 1.27, -1.03, 3.2], ["In", 2.09, -2.42, 1.76]]}}}, "notes": {"on all the methods": ["Charges from +1 to −1 were calculated, in a supercell of 80 atoms whose images lie 10.2 Å apart. There, at one mean-value k-point, away from Γ, VASP relaxed 27 defect structures with PBEsol, and then, with r²SCAN, the best at each charge that the defect held. A relaxation stops, often at its first step in the second functional, once it is predicted to gain under 4 meV more in the first or 8 meV in the second (16 after its first step), and that gain is counted. One that runs out of steps may have up to 50 meV left. The size correction (after Kumagai and Oba) uses a static permittivity of 10.5. Of the structures in PBEsol, 12 began from random places, at a charge of +1. Where PBEsol left other forms near the best there, the lowest few were relaxed in r²SCAN too. Last, two in PBEsol began from the best structure of a nearby charge. That stage found no clearly lower state that is counted.", "Only its likeliest places and some random ones were calculated, so a lower one may have been missed.", "Only the nearest neighbours are listed, so longer bonds may be left out.", "Every value leaves out spin–orbit coupling, which in r²SCAN hardly changes the host's gap.", "The host was relaxed with its symmetry kept. On a coarser k-mesh that both codes took, VASP's gap with the supercell's PAW files differs from our DFT code's in HSE06 by +0.003 eV (+0.1%), and in DD-RSH-CAM by −0.003 eV (−0.1%).", "DD-RSH-CAM's share of exact exchange comes from the electronic permittivity in r²SCAN, and wasn't made self-consistent. Fitted to the screening in the random-phase approximation on r²SCAN's bands, its inverse range is 1.40 Å⁻¹.", "The search can still miss a lower structure. In 91 settled defects of a random sample, twelve further random starting structures at each charge that they held lowered the least energy at some Fermi level by over 0.1 eV in 11, in r²SCAN's first supercell. The median of those falls was 0.4 eV (17% of the gap), and the largest 1.9 eV. Counting unstable charges too, 27 of 424 states fell by over 0.1 eV. This record's values include no such further random structures.", "To scale any error here, 0.1 eV is 3.8% of this crystal's gap in HSE06. The tests and other runs of ours that the methods' notes cite mostly used earlier builds of the programs."], "on r²SCAN": ["Aligned by the mean electrostatic potential, HSE06's valence-band top lies 0.75 eV below r²SCAN's, and its conduction-band bottom 0.19 eV above r²SCAN's, whose gap is 1.66 eV with the supercell's settings. Unless it is said below, a deep level stays put while those edges move, so its depth changes by that edge's shift.", "With r²SCAN, VASP also relaxed the states that are stable or nearly so in a larger supercell, of 160 atoms whose images lie 14.4 Å apart, and corrected them likewise. That changed their energies by +0.01 eV at +1. The results include those changes, while the structures are the first cell's. Any other charge takes the change of the nearest one that was repeated. Counting from the valence-band top, the first cell alone gave (+1/0) shallow, about 0.026 eV from the conduction-band bottom by a hydrogen-like model.", "The level (+1/0) is shallow: no deeper state of its electron was found by a search that began in PBEsol, and a hydrogen-like model with a calculated band mass of 0.21 free-electron masses binds it by roughly 0.026 eV.", "At a charge of +1, it has 1 O at 1.00 Å.", "With the Fermi level at the valence-band top, the formation energy is 5.59 eV at a charge of −1. By these runs that charge is never stable, and in a larger cell the defect may not keep it.", "H₂ is taken as no richer than at 1000 K and 1 bar, and all else is at 0 K. With the Fermi level less than 1.87 eV above the valence-band top its energy is below zero, so it would form until it had pushed the Fermi level back.", "HSE06 often makes so wide a gap too narrow, by a few tenths of an eV or, in the widest, by over 2 eV, so levels may lie further from one edge or both than is given, and one just inside the true gap may be missed. The edges' error also passes into the formation energies of charged states, and of those with a shallow or localised carrier.", "The chemical potentials rest on energies at 0 K in r²SCAN, by our DFT code, of the elements, the host and any competing phases, each relaxed within its symmetry and searched for lower magnetic states in small cells. Those phases were picked from lists of known and predicted crystals by earlier calculations and learned potentials' estimates, so one may have been missed. Unmeasured cells that seem to be only the host with a little of the guest weren't counted."], "on HSE06": ["Our DFT code then relaxed the perfect cell and four of the defect's structures in HSE06, on the same lattice. The perfect cell's atoms hardly moved. The valence-band top and the gap of 2.61 eV are HSE06's by our DFT code for the crystal's own cell, whose atoms were relaxed likewise, but on a k-mesh and with its symmetry kept. That hardly changed the gap.", "At each structure's end our DFT code searched for a lower electronic state, with the net spin free. The atoms were held in that search, so it can miss a state that is lower only once they have moved. For the states that count it found none more than 0.03 eV lower.", "With r²SCAN, VASP also relaxed the states that are stable or nearly so in a larger supercell, of 160 atoms whose images lie 14.4 Å apart, and corrected them likewise. That changed their energies by +0.01 eV at +1. HSE06 wasn't run in that cell, and its energies at those charges are given the same changes. Any other charge takes the change of the nearest one that was repeated.", "As the Fermi level rises through the gap, the defect's charge goes from +1 to 0. (+1/0) is shallow: no deeper state of its electron was found, and a hydrogen-like model with a calculated band mass of 0.21 free-electron masses binds it by roughly 0.026 eV. No negative state was found to be stable in the gap.", "Counting from the valence-band top, the study from r²SCAN's energies, in the same gap, has (+1/0) shallow, about 0.026 eV from the conduction-band bottom by a hydrogen-like model.", "At a charge of +1, it has 1 O at 0.99 Å.", "The defect's own relaxation in HSE06 gained 0.02 eV at +1, 0.00 eV at 0 and 0.02 eV at −1.", "From H₂ gas at 1000 K and 1 bar, whatever else that would form, H⁺ costs −1.95 eV with the Fermi level at the valence-band top.", "These further numbers aren't settled. Another state at a charge of 0 isn't counted, since some of the charge is in a band. If it is counted, then by HSE06's own states, at +1, 0 and −1, (+1/0) lies 0.61 eV inside the conduction band. The energy of so spread an electron depends on the cell. At its one k-point, the perfect crystal's lowest empty level lies 0.93 eV above the conduction-band bottom, and the electron gains up to 0.12 eV by exchange with itself.", "A shallow level's depth isn't the hybrid's own, since the model takes the mass and permittivity that the study in r²SCAN used. HSE06 often makes so wide a gap too narrow, by a few tenths of an eV or, in the widest, by over 2 eV, so levels may lie further from one edge or both than is given, and one just inside the true gap may be missed."], "on DD-RSH-CAM": ["Our DFT code then relaxed the perfect cell and four of the defect's structures in DD-RSH-CAM, on the same lattice. The perfect cell's atoms moved by up to 0.01 Å, which gained 0.03 eV, and the defect's structures were given the same moves beforehand. The valence-band top and the gap of 3.68 eV are DD-RSH-CAM's by our DFT code for the crystal's own cell, whose atoms were relaxed likewise, but on a k-mesh and with its symmetry kept. That hardly changed the gap. DD-RSH-CAM's share of exact exchange falls from 100% at short range to 23% at long range, which is the inverse of the crystal's electronic permittivity, and is half way between at 0.3 Å.", "At each structure's end our DFT code searched for a lower electronic state, with the net spin free. The atoms were held in that search, so it can miss a state that is lower only once they have moved. For the states that count it found none more than 0.03 eV lower.", "With r²SCAN, VASP also relaxed the states that are stable or nearly so in a larger supercell, of 160 atoms whose images lie 14.4 Å apart, and corrected them likewise. That changed their energies by +0.01 eV at +1. DD-RSH-CAM wasn't run in that cell, and its energies at those charges are given the same changes. Any other charge takes the change of the nearest one that was repeated.", "As the Fermi level rises through the gap, the defect's charge goes from +1 to 0. (+1/0) is shallow: no deeper state of its electron was found, and a hydrogen-like model with a calculated band mass of 0.21 free-electron masses binds it by roughly 0.026 eV. No negative state was found to be stable in the gap.", "Counting from the valence-band top, the study from r²SCAN's energies, in HSE06's gap of 2.6 eV, has (+1/0) shallow, about 0.026 eV from the conduction-band bottom by a hydrogen-like model.", "At a charge of +1, it has 1 O at 0.98 Å.", "The defect's own relaxation in DD-RSH-CAM gained 0.05 eV at +1, 0.01 eV at 0 and 0.02 eV at −1.", "From H₂ gas at 1000 K and 1 bar, whatever else that would form, H⁺ costs −2.96 eV with the Fermi level at the valence-band top.", "These further numbers aren't settled. Another state at a charge of 0 isn't counted, since some of the charge is in a band. If it is counted, then by DD-RSH-CAM's own states, at +1, 0 and −1, (+1/0) lies 0.35 eV inside the conduction band. The energy of so spread an electron depends on the cell. At its one k-point, the perfect crystal's lowest empty level lies 0.96 eV above the conduction-band bottom, and the electron gains up to 0.41 eV by exchange with itself.", "A shallow level's depth isn't the hybrid's own, since the model takes the mass and permittivity that the study in r²SCAN used. In our tests on oxides of Zn, Cd or main-group metals, DD-RSH-CAM's gap was usually wider than the measured one, in nine of them by 0.7 eV on average. So this gap may be too wide, and levels may lie nearer one edge or both than is given."]}, "run_times": ["HSE06 single point, with a search for lower states, in our DFT code (80 atoms): 14 s on one H100.", "HSE06 relaxation, with a search for lower states, in our DFT code (80 atoms): 12 s on one H200.", "HSE06 band edges of the host in our DFT code (40 atoms): 54 s on 16 vCPUs (AMD EPYC).", "HSE06 relaxation of the host's own cell in our DFT code (40 atoms): 105 s on 8 vCPUs (AMD EPYC).", "HSE06 band edges of the host in our DFT code (40 atoms): 225 s on 8 vCPUs (Intel Xeon).", "HSE06 relaxation, with a search for lower states, in our DFT code, 4 runs (81 atoms): 291 to 574 s each on 8 vCPUs (AMD EPYC).", "DD-RSH-CAM single point, with a search for lower states, in our DFT code (80 atoms): 454 s on 8 vCPUs (AMD EPYC).", "DD-RSH-CAM relaxation, with a search for lower states, in our DFT code (80 atoms): 15 s on one H200.", "DD-RSH-CAM band edges of the host in our DFT code (40 atoms): 102 s on 16 vCPUs (AMD EPYC).", "DD-RSH-CAM relaxation of the host's own cell in our DFT code (40 atoms): 226 s on 8 vCPUs (Intel Xeon).", "DD-RSH-CAM band edges of the host in our DFT code (40 atoms): 318 s on 8 vCPUs (AMD EPYC).", "DD-RSH-CAM relaxation, with a search for lower states, in our DFT code, 4 runs (81 atoms): 549 to 1,116 s each on 8 vCPUs (AMD EPYC).", "HSE06 single point of a reference in our DFT code (2 atoms): 5 s on 8 vCPUs (AMD EPYC).", "DD-RSH-CAM single point of a reference in our DFT code (2 atoms): 7 s on 8 vCPUs (AMD EPYC).", "r²SCAN single point, with a search for lower states, in our DFT code, 2 runs (80 to 81 atoms): 42 to 53 s each on 8 vCPUs (AMD EPYC).", "r²SCAN single point of a reference in our DFT code (2 atoms): 4 s on 8 vCPUs (AMD EPYC)."]}